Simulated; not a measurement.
{"formula": "CsAu3Ga2", "space_group": "Pnma", "property": "relaxed structure and formation energy", "method": {"name": "r²SCAN", "program": "dft", "known_error": "On alloys and other crystals with few anions or none in our tests, it missed measured formation enthalpies by 0.05 eV per atom and volumes by 1.5% on average. Its competing phases and elements may have used any of our builds. Put on one zero, their energies agreed within 0.13 meV per atom in nine of ten, but about one magnetic run in fifty ended in another state."}, "notes": ["A learned potential took the relaxation's first steps, and DFT finished it. No distortion of lower symmetry was looked for, except any that an order of spins or orbitals brings, so the crystal may be unstable against one.", "The values with spin–orbit coupling rest on a further run, with no atom moved. All the others leave it out.", "The hull is built from a list of measured and predicted phases of these elements, in the same method. Most of those were relaxed by a learned potential and then loosely by DFT, which in a few left the potential's cell as it was.", "In our tests the cohesive energies of 22 transition metals missed by 0.4 eV per atom on average, and a compound carries its elements' errors in proportion.", "The states at the Fermi level are averaged over about 0.1 eV.", "A label such as Au1 counts that element's sites, in the structure's order.", "The formation energy is relative to bcc Cs, fcc Au and α-Ga."], "values": {"formation_energy_eV_per_atom": -0.352, "energy_above_hull_meV_per_atom": 0, "cohesive_energy_eV_per_atom": 3.12, "band_gap_eV": 0.0, "states_at_fermi_level_per_eV_per_atom": 0.32, "unenhanced_sommerfeld_coefficient_mJ_per_K2_per_mol_of_atoms": 0.76, "density_g_per_cm3": 10.42, "volume_Å3_per_atom": 22.92, "magnetic_order": "none", "formation_energy_with_spin_orbit_eV_per_atom": -0.355, "band_gap_with_spin_orbit_eV": 0.0, "states_at_fermi_level_with_spin_orbit_per_eV_per_atom": 0.34, "dimensions_of_bonding": 3, "is_polar": false, "nearest_neighbours_Å": {"Au–Ga": 2.59, "Cs–Au": 3.53}, "neighbours": {"Cs": "11 Au at 3.53 to 3.89 Å, 2 Cs at 3.66 Å and 8 Ga at 3.97 to 4.05 Å", "Au1": "4 Ga (2 at 2.61 and 2 at 2.71 Å), 3 Au (1 at 2.94 and 2 at 3.08 Å) and 4 Cs (1 at 3.53, 2 at 3.80 and 1 at 3.89 Å)", "Au2": "4 Ga (2 at 2.67 and 2 at 2.72 Å), 4 Au (1 at 2.94, 1 at 2.97 and 2 at 3.08 Å) and 3 Cs (1 at 3.68 and 2 at 3.71 Å)", "Au3": "4 Ga (2 at 2.59 and 2 at 2.76 Å), 3 Au (1 at 2.97 and 2 at 3.03 Å) and 4 Cs (1 at 3.56, 1 at 3.83 and 2 at 3.84 Å)", "Ga": "6 Au at 2.59 to 2.76 Å, 2 Ga at 2.81 and 2.89 Å and 4 Cs at 3.97 to 4.05 Å"}, "lowest_mixture_of_other_formulas": [{"formula": "CsAu4Ga4", "space_group": "I4/m", "share_of_atoms": 0.577, "formation_energy_eV_per_atom": -0.319, "structure_is_from": "Alexandria"}, {"formula": "CsAu3Ga", "space_group": "C2/m", "share_of_atoms": 0.256, "formation_energy_eV_per_atom": -0.328, "structure_is_by_analogy": true}, {"formula": "Cs4Au7Ga2", "space_group": "R-3m", "share_of_atoms": 0.167, "formation_energy_eV_per_atom": -0.406, "structure_is_by_analogy": true}], "energy_above_that_mixture_meV_per_atom": -16}, "measured": ["Measured at an unlisted temperature: a = 13.511 Å, b = 5.614 Å and c = 7.146 Å (Smetana et al., Inorganic Chemistry, 2012; COD 4329714). The relaxed volume is 1.5% larger. In the measured cell, the relaxed fractional coordinates put every atom within 0.06 Å of its measured place.", "Measured: volume 22.58 Å³/atom (293 K, diffraction)."], "structure": {"cell": {"a": 13.529, "b": 5.705, "c": 7.127}, "sites": [["Cs", "4c", 0.0697, 0.25, 0.0908], ["Au", "4c", 0.2826, 0.25, 0.3779], ["Au", "4c", 0.2902, 0.25, 0.7895], ["Au", "4c", 0.4971, 0.25, 0.9286], ["Ga", "8d", 0.1559, 0.5036, 0.5918]], "relaxed_in": "r²SCAN", "before_relaxation": {"source": "a measured one from the Crystallography Open Database", "space_group": "Pnma", "cell": {"a": 13.511, "b": 5.614, "c": 7.146}, "sites": [["Cs", "4c", 0.0693, 0.25, 0.0925], ["Au", "4c", 0.2804, 0.25, 0.3777], ["Au", "4c", 0.287, 0.25, 0.795], ["Au", "4c", 0.4942, 0.25, 0.9307], ["Ga", "8d", 0.1549, 0.5011, 0.5948]]}}, "notes_on_the_results": {"notes": ["Another structure of this formula, one built by analogy with a form of BaAu₃Ga₂, in space group Cmcm, lies 3 meV per atom above the crystal, which counts as a tie, and has nearly the same volume.", "The relaxed crystal is itself among the listed phases, one from the Materials Project, and the Materials Project or the COD lists a sample in its space group.", "No lower state came from starting with parallel spins."]}, "run_times": {"relaxation_and_ground_state": ["r²SCAN single point, 3 runs (24 atoms): from 35 s (60 k-points, light settings) to 1.8 min (60 k-points, spin-polarised, light settings) on 4 vCPUs, summing to 3.7 min.", "r²SCAN single point, 2 runs (24 atoms): 13 s (60 k-points, spin-polarised, light settings) and 33 s (168 k-points) on 16 vCPUs.", "r²SCAN relaxation (24 atoms, 80 k-points, 6 steps): 25 s on 16 vCPUs (AMD EPYC).", "r²SCAN single point with band energies (24 atoms, 80 k-points, bands at 110 k-points): 70 s on 16 vCPUs (Intel Xeon).", "r²SCAN single point with density of states (24 atoms, 40 k-points, 320-point k-mesh for the density of states): 3 s on one H100 GPU.", "r²SCAN+SOC single point with density of states (24 atoms, 40 k-points, 320-point k-mesh for the density of states): 6 s on one H100 GPU.", "Together these used 52 vCPU-minutes and 9 s of an H100."]}}